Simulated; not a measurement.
{"formula": "PtCuAl4", "space_group": "P4/mmm", "property": "Bader charges", "method": {"name": "r²SCAN, with Bader's analysis of the density", "program": "our DFT code", "known_error": "In our tests on over 100 crystals, our DFT code's and VASP's mean charges of an element differed by 0.01 e in the median, and by about 0.3 e at most, in perchlorates, where our DFT code's match a calculation with all the electrons."}, "notes": ["A Bader charge is not an oxidation state: in a salt it's usually smaller, and in an alloy it also counts how the atoms share the space.", "Our own script averages the atoms' charges, and gives any maximum of the density on a bond between two like atoms of a non-metal or metalloid to those atoms.", "Electrons between the atoms, as in an electride, count as an atom's unless the density has a maximum there.", "The values leave out spin–orbit coupling."], "values": {"mean_charges_e": {"Pt": -4.06, "Cu": -2.95, "Al": 1.75}, "mean_basin_volumes_Å3": {"Pt": 37.8, "Cu": 28.4, "Al": 8.2}}, "structure": {"cell": {"a": 4.116, "c": 5.84}, "sites": [["Pt", "1a", 0, 0, 0], ["Cu", "1d", 0.5, 0.5, 0.5], ["Al", "4i", 0, 0.5, 0.256]], "relaxed_in": "r²SCAN", "starting_structure": "a calculated one from the Open Quantum Materials Database"}, "ground_state": {"method": "r²SCAN", "program": "our DFT code", "energy_above_hull_meV_per_atom": 4, "magnetic_order": "none"}, "run_times": {"this_property": ["Our DFT code, r²SCAN single point with Bader charges (6 atoms, 864 k-points): 12 s on 4 vCPUs (AMD EPYC)."]}}